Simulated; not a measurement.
{"material": "amorphous Hf₅₁Si₂₄Y₁₉La₆ oxide", "nominal_atomic_percent": {"Hf": 17.74, "La": 2.09, "O": 65.22, "Si": 8.35, "Y": 6.61}, "how_its_cells_were_made": "The learned potential PET-MAD-S 1.6 cooled 6 melts of about 100 atoms (starting temperature 4100 to 4500 K) at 90 to 98 K/ps, with its pressure corrected to DFT's, to 45% of their starting temperature, and then to 300 K in a few ps. VASP, in r²SCAN+rVV10 without spin, then relaxed each glass's atoms and volume at 0 K. Springs kept the hot anions from pairing. So fast a quench leaves more disorder than a real glass has, and the composition may really crystallise or unmix.", "cell": "Number 5 of 6. One cell's values scatter about the glass's.", "atoms_in_the_cell": {"Hf": 17, "La": 3, "O": 65, "Si": 8, "Y": 7}, "structure": {"method": "A learned potential's quench, last relaxed in r²SCAN+rVV10 by our DFT code.", "cubic_cell_side_angstrom": 11.039, "positions_angstrom": {"Hf": [[3.27, 2.56, 3.49], [4.55, 5.64, 9.72], [3.08, 11.01, 1.94], [3.77, 0.75, 5.94], [1.14, 9.17, 7.07], [8.2, 0.18, 2.22], [3.62, 8.01, 0.77], [10.49, 5.73, 7.62], [0.09, 9.65, 0.96], [6.29, 9.39, 10.64], [1.72, 3.95, 9.63], [3.92, 8.85, 4.54], [4.57, 5.75, 5.75], [7.02, 5.69, 0.91], [2.41, 10.31, 9.8], [4.12, 5.42, 2.49], [4.97, 8.64, 7.79]], "La": [[0.65, 6.2, 0.56], [0.32, 7.31, 4.43], [8.04, 9.14, 5.65]], "O": [[8.21, 2.36, 10.49], [8.55, 4.66, 3.88], [8.87, 5.05, 1.24], [6.44, 4.92, 10.14], [6.59, 5.51, 5.26], [7.5, 7.46, 10.65], [8.71, 0.19, 4.22], [7.85, 2.45, 5.54], [4.84, 1.8, 4.62], [1.79, 0.17, 6.47], [10.37, 1.33, 5.79], [4.37, 1.99, 7.37], [0.46, 7.3, 6.96], [3.82, 3.62, 9.47], [2.89, 3.97, 2.23], [5.97, 4.23, 1.89], [8.07, 0.12, 6.74], [0.58, 10.31, 8.79], [4.72, 10.08, 6.2], [10.83, 5.66, 2.81], [10.04, 8.19, 0.06], [8.26, 9.65, 9.71], [2.9, 4.94, 6.41], [4.81, 7.82, 9.77], [9.27, 7.23, 8.7], [4.84, 6.24, 0.72], [7.22, 1.84, 2.51], [2.11, 2.69, 5.19], [1.74, 8.61, 0.02], [6.83, 7.98, 7.35], [8.92, 7.14, 4.69], [3.13, 10.95, 4.09], [4.16, 7.64, 6.24], [1.45, 3.13, 7.69], [9.92, 0.22, 1.23], [9.08, 4.46, 8.93], [0.34, 4.75, 6.01], [10.08, 3.04, 2.52], [1.13, 3.94, 0.44], [6.87, 6.76, 2.61], [5.75, 10.18, 8.89], [0.46, 5.39, 9.23], [2.54, 6.67, 1.82], [2.66, 5.78, 10.17], [3.96, 10.09, 0.12], [2.86, 1.22, 9.39], [9.16, 1.91, 8.19], [10.58, 9.51, 5.79], [6.89, 0.03, 0.53], [2.91, 9.17, 8.24], [4.27, 1.51, 1.87], [1.99, 8.81, 5.2], [4.02, 6.8, 4.0], [1.47, 0.08, 0.52], [4.48, 4.26, 4.22], [5.59, 1.73, 9.65], [8.73, 5.44, 6.56], [7.96, 9.23, 2.45], [10.9, 2.56, 9.82], [5.19, 5.78, 7.81], [3.4, 9.07, 2.5], [5.99, 8.86, 4.07], [5.64, 8.63, 1.39], [1.64, 1.34, 2.74], [0.36, 9.29, 2.82]], "Si": [[8.86, 8.15, 9.97], [6.62, 8.34, 2.67], [1.7, 3.88, 6.24], [8.75, 1.15, 5.62], [9.64, 4.56, 2.63], [9.3, 2.95, 9.44], [4.19, 2.1, 8.95], [8.19, 5.74, 5.06]], "Y": [[0.27, 2.09, 1.11], [7.38, 5.92, 8.27], [6.17, 2.28, 0.67], [0.67, 11.03, 4.51], [7.47, 0.66, 8.86], [0.23, 1.28, 7.81], [6.53, 3.21, 4.09]]}}, "density": {"method": "The volume that VASP's r²SCAN+rVV10 gave after the learned potential's quench.", "known_error": "It was 4% from the measured density (root mean square) in 45 oxide glasses and dense films.", "g_per_cm3": 6.59}, "thermal_conductivity": {"method": "Calculated by the harmonic theory of Allen and Feldman, in r²SCAN+rVV10 without spin, by our plane-wave PAW DFT code. That relaxed the cell's atoms again at its volume, to 0.003 eV/Å, and found its force constants by perturbation theory, at 500 eV and Γ. They were interpolated to 4×4×4 wavevectors, with the long-ranged forces of the Born charges. A mode's diffusivity sums its couplings to the others by the heat flux, and we gave that sum's delta function a Gaussian's standard deviation of 1.1 meV, which is four spacings of the lower half of the modes. The modes have Bose–Einstein statistics, and the structure is frozen at every temperature. Anharmonicity, the long free paths of sound waves, any electrons' heat and a film's interfaces are left out.", "known_error": "It usually reads low, and it failed its check on films. For about 55 bulk oxide glasses at room temperature, it gave a median 0.8 of the measured value, and 0.65 to 1.1 for eight in ten. About a quarter of those were measured as diffusivities, which we multiplied by our own heat capacities. For 19 oxide and nitride films the median was 0.8 too, but that range was 0.5 to 1.6, and it predicted the changes between one laboratory's films no better than assuming none. In–Zn and In–Ga–Zn oxides read 0.45 to 0.75, and no oxide of Hf or Zr could be checked. Other temperatures are nearly unchecked, and the cold values can be much lower still, as Si₃N₄'s was at 100 K.", "at_300_k_w_per_m_k": 0.704, "along_x_y_and_z_at_300_k_w_per_m_k": [0.65, 0.718, 0.743], "by_temperature_w_per_m_k": {"100 K": 0.371, "150 K": 0.497, "200 K": 0.589, "250 K": 0.655, "300 K": 0.704, "400 K": 0.765, "500 K": 0.8, "600 K": 0.821}}, "dielectric_response": {"method": "Perturbation theory in r²SCAN+rVV10 by our DFT code, on a shifted 2×2×2 mesh, with the ions' part from the harmonic modes at Γ. One soft mode can dominate that part in a cell.", "known_error": "These weren't themselves checked against measurements. In 356 oxide cells both constants were a median 2% above those of a method in VASP, whose static constant erred by about 25% against measured oxides. That one was 1.6 to 1.8 times too high for five of nine films with much La or Zr, and only 0.4 to 0.6 of the four highest measured constants, those of Nb₂O₅, SrTa₂O₆, LaLuO₃ and a bismuth borate.", "electronic_dielectric_constant": 3.66, "static_dielectric_constant": 15.3, "mean_born_charges_e": {"Hf": 4.71, "La": 4.12, "O": -2.26, "Si": 3.5, "Y": 3.83}}, "run_times": ["r²SCAN+rVV10 relaxation, perturbation theory with a field and Allen–Feldman sums in our DFT code (100 atoms): 798 s on 16 vCPUs (AMD EPYC)."]}